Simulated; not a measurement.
{"formula": "V5S8", "space_group": "P312", "property": "band gap", "method": {"name": "HSE06, without phonons or spin–orbit coupling", "program": "dft", "known_error": "In our tests HSE06 left no gap in two magnets that are measured to have one of about 1 eV or more."}, "notes": ["The calculation keeps the crystal's symmetry, so it could miss a gap that needs orbitals or charges to order, or atoms to pair.", "The remaining notes are on the crystal's structure and ground state.", "Without a U, r²SCAN+rVV10 can turn an insulating sulfide or selenide with moments into a metal, as r²SCAN did GaV₄S₈ in our tests, though most such metals had no gap in HSE06 either.", "r²SCAN+rVV10 can give a metal moments that are too large, or that the real one lacks, and can choose the wrong order.", "r²SCAN's large moments on V made several metals' volumes over 5% too large in our tests."], "caution": "Some of these results are doubtful; see the notes after them.", "structure": {"cell": {"a": 5.543, "c": 23.675}, "sites": [["V", "1a", 0, 0, 0], ["V", "2g", 0, 0, 0.126], ["V", "2g", 0, 0, 0.3775], ["V", "2h", "1/3", "2/3", 0.1251], ["V", "2h", "1/3", "2/3", 0.2512], ["V", "2h", "1/3", "2/3", 0.3778], ["V", "2i", "2/3", "1/3", 0.1255], ["V", "2i", "2/3", "1/3", 0.3775], ["S", "6l", 0.0013, 0.3345, 0.6845], ["S", "6l", 0.3333, -0.0012, 0.5614], ["S", "6l", 0.3344, 0.0008, 0.064], ["S", "6l", 0.3343, 0.0014, 0.1871]], "relaxed_in": "r²SCAN+rVV10", "starting_structure": "a guess, made by putting other elements into another crystal's structure, and relaxing or resizing it with learned potentials"}, "values": {"band_gap_eV": 0.0}, "ground_state": {"method": "r²SCAN+rVV10", "program": "dft", "energy_above_hull_meV_per_atom": 29, "band_gap_eV": 0.0, "magnetic_order": "antiferromagnetic", "kind_of_order_is_decided_in_this_method": false}, "notes_on_the_results": {"notes": ["HSE06's state is the lower of two that were found with the d or f orbitals filled differently, by 2 meV per atom.", "The moments change markedly in HSE06: one on V is 1.27 μB, against 0.42 μB in r²SCAN+rVV10.", "The remaining notes are on the crystal's structure and ground state.", "The crystal lies 29 meV per atom above another structure of this formula, one from the Materials Project in space group C2/m.", "The magnetic order is undecided, since the lowest states are too close to rank with confidence.", "In its magnetic order, a distortion shifts atoms by up to 0.02 Å, which is averaged out in the structure that is given."]}, "run_times": {"this_property": ["HSE06 single point with band energies (78 atoms, 6 k-points, bands at 3 k-points, spin-polarised): 4.2 h on 32 vCPUs (AMD EPYC).", "PBEsol+U single point, 6 runs (78 atoms, 4 k-points, spin-polarised): 16 s to 2.4 min each on 16 vCPUs (AMD EPYC), summing to 5.8 min.", "PBEsol+U search for the lowest filling of the orbitals (78 atoms, 4 k-points, spin-polarised, light settings): 25 min on 16 vCPUs (AMD EPYC).", "PBEsol+U single point, 2 runs (78 atoms, 4 k-points, spin-polarised): 3.6 to 18 min each on 16 vCPUs (AMD EPYC).", "HSE06 single point with band energies (78 atoms, 6 k-points, bands at 3 k-points, spin-polarised): 9.6 min on 32 vCPUs (AMD EPYC).", "Together these used 154 vCPU-hours."]}}